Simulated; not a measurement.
{"material": "amorphous SiO₂/largely crystalline HfO₂ with an oxide layer of 50% Sc and 50% Sr", "family": "dipole layers between amorphous silica and largely crystalline hafnia", "design": {"dopant": "Sr", "codopant": "Sc", "share": 50}, "added_cations_1e14_per_cm2": {"Sc": 3.63, "Sr": 3.63}, "method": "Learned potentials made this structure. NEP89 quenched the two films, and PET-MAD relaxed them, and then, with every mass set to 25 u, melted the middle of the stack at 5000 K, held it at 3200 K for 4.5 ps, cooled it to 1400 K in 9 ps and then to 100 K, and relaxed it. r²SCAN at 500 eV (PAW, Γ point, dipole correction) then relaxed it for up to 12 steps, towards 0.12 eV/Å. Atoms tagged 0 stayed where the potentials put them, and those tagged 2 moved as one body. The undoped stacks' and crystalline oxides' values were calculated beforehand in the DFT code, with the same PAW files. A threshold shift is the vacuum step of a blank, which is the same stack with a layer of HfO₂, less this stack's.", "check_against_measurements": "This method missed its check: for six elements, differences between mean shifts were 0.32 V off, where 0.25 was allowed and predicting no change gives 0.44. That supports a large change's direction, and not its size. The other quantities are unchecked. Measured with Sc alone, in other stacks: −0.05 V for a whole film of its oxide, with fixed charge taken out (Adachi et al., ECS Transactions 11(4), 157, 2007). Measured with Sr alone, in other stacks: the most negative of five caps of unknown dose (Kirsch et al., Applied Physics Letters, 2008), whose shifts were 0.25 to 0.6 V in size (Sivasubramani et al., VLSI Symposium 2007).", "limits": "There is no silicon channel, gate metal or fixed charge, and the layer was put at the interface by hand. The potentials have no explicit long-range electrostatics. PET-MAD's energies favour large dipoles more than r²SCAN's do, so it probably exaggerates differences between layers. The slab's free faces can set its gap. The melt's height is fixed by an assumed volume for each oxide, which the added thickness mostly repeats.", "note": "This is one small glass. Its step scatters from glass to glass by 0.6 to 1.2 V, depending on the layer, so only the mean of many is a prediction. A state's shares are as the DFT code divides it among the atoms, and another division would give other shares.", "zero_of_the_shifts": "The blank only adds HfO₂ to HfO₂, which should shift nothing, yet its vacuum step lies 0.26 ± 0.05 V from that of the stack with no layer, for an unknown cause. So the zero of these shifts is unsure by about that much, and those from the blank were mostly more negative than the measured ones.", "threshold_shift_of_all_cells_V": {"mean": -0.715, "standard_error": 0.079, "cells": 128, "mean_from_the_stack_with_no_layer": -0.45}, "r2SCAN": {"vacuum_step_hafnia_less_silica_eV": 0.358, "slab_gap_eV": 3.96, "highest_filled_state_shares": {"O": 0.95, "Si": 0.01, "Hf": 0.03, "Sr": 0.01, "Sc": 0.01}, "lowest_empty_state_shares": {"O": 0.69, "Si": 0.25, "Hf": 0.0, "Sr": 0.05, "Sc": 0.0}, "threshold_shift_V": -1.946, "largest_force_left_eV_per_angstrom": 0.127, "dopants": {"Sc": {"effective_coordination_number": 4.88, "oxygen_bond_angstrom": 2.026, "share_of_its_oxygens_on_Si": 0.39, "share_of_its_oxygens_on_Hf": 0.72}, "Sr": {"effective_coordination_number": 5.38, "oxygen_bond_angstrom": 2.473, "share_of_its_oxygens_on_Si": 0.57, "share_of_its_oxygens_on_Hf": 0.62}}, "Si_O_Si_bridges": 42, "oxygens_on_one_Si": 13, "O_O_bonds": 0}, "structure_from_the_learned_potentials": {"cell_angstrom": [10.5, 10.5, 29.0], "elements": "O Si O O Si O O O O O O O Si Si O O Si Si O O Si O O O O O O Si Si O Si Si O Si Si Si O Si O O O Si Si O O O O O Si Si O O Si Si O O O O O O Si O O O O Si O O O O Si O O O O Hf O O Hf O O O O O O O Hf O O O O O O Hf O O O O Hf O O O Hf Hf O O Hf Hf O O O O O O O O Hf O Hf O Hf Hf O Hf O Hf O Hf O Hf Hf O Hf O O Hf O Hf Hf O O Hf O Hf Sr O O Sr Sr O Sc Sc O O Sc O Sc O O Sr O O", "tags": "111010100010011100000100100111111011000101011111000100100001010010110010122222112211112221212122112212111122211111121222122221212111212122211211111111111111111111", "positions_angstrom": [[3.042, 6.306, 12.386], [2.824, 9.733, 16.297], [0.224, 4.105, 12.659], [10.174, 3.996, 5.427], [4.536, 0.579, 14.034], [6.128, 1.006, 5.904], [5.842, 1.438, 10.571], [4.032, 7.667, 8.528], [0.287, 7.834, 7.742], [8.171, 8.088, 8.092], [3.986, 0.832, 12.463], [9.475, 1.37, 5.818], [5.433, 10.312, 6.799], [3.424, 3.843, 9.765], [9.757, 8.733, 10.076], [7.229, 4.333, 15.61], [9.619, 8.668, 8.492], [2.504, 10.096, 7.06], [2.319, 4.42, 5.805], [2.261, 8.677, 6.258], [0.765, 8.012, 6.198], [6.921, 6.839, 10.136], [1.303, 0.606, 6.688], [10.314, 9.224, 5.587], [8.523, 7.593, 12.078], [5.412, 8.695, 6.481], [7.575, 3.194, 5.728], [1.785, 7.198, 11.827], [4.327, 0.962, 10.885], [4.409, 4.923, 10.516], [6.922, 7.644, 11.518], [9.587, 4.208, 13.924], [10.078, 4.006, 10.043], [4.936, 7.294, 7.224], [4.52, 5.733, 11.976], [0.64, 4.601, 11.17], [6.409, 2.52, 8.031], [6.594, 1.3, 9.092], [6.242, 6.45, 7.671], [1.995, 3.97, 10.547], [8.523, 5.543, 8.65], [8.843, 9.133, 11.402], [10.264, 0.127, 6.472], [8.09, 1.253, 9.606], [0.728, 6.192, 11.062], [1.369, 10.186, 16.88], [5.547, 7.059, 12.119], [9.495, 10.488, 11.866], [9.132, 2.937, 6.135], [0.816, 5.0, 6.059], [6.099, 10.469, 8.282], [2.414, 8.108, 10.632], [6.217, 2.586, 6.406], [9.75, 4.507, 8.524], [3.015, 8.185, 15.976], [9.269, 3.171, 7.739], [0.504, 5.069, 7.657], [4.152, 6.164, 6.347], [0.719, 6.55, 5.494], [4.27, 9.912, 10.348], [3.755, 4.588, 6.578], [4.972, 4.692, 13.052], [2.544, 9.824, 8.652], [3.454, 4.271, 8.142], [1.006, 7.887, 13.022], [7.463, 6.754, 8.664], [3.563, 2.181, 10.025], [8.472, 3.072, 13.669], [3.888, 0.28, 6.658], [4.923, 3.544, 6.079], [3.386, 8.795, 9.57], [9.679, 10.195, 7.934], [1.562, 0.597, 19.575], [2.899, 2.493, 21.553], [0.173, 2.485, 21.748], [4.303, 7.735, 22.043], [2.931, 0.736, 23.504], [8.183, 0.737, 23.505], [0.126, 4.186, 18.33], [9.465, 9.504, 17.968], [0.167, 5.982, 21.752], [8.177, 4.236, 23.519], [1.171, 5.866, 17.799], [4.028, 4.251, 19.883], [6.717, 9.87, 17.488], [4.116, 2.464, 18.025], [9.55, 4.232, 22.044], [2.927, 4.234, 23.514], [0.492, 0.73, 23.563], [9.138, 5.809, 17.919], [2.89, 5.979, 21.556], [10.08, 3.793, 15.467], [8.14, 5.98, 21.558], [7.741, 6.01, 19.443], [8.15, 2.496, 21.558], [0.174, 9.48, 21.744], [6.729, 4.181, 19.67], [3.95, 7.784, 19.924], [1.641, 2.484, 23.136], [8.18, 7.733, 23.509], [1.562, 8.008, 19.063], [5.738, 7.74, 23.573], [7.2, 9.554, 15.427], [0.168, 0.748, 18.182], [7.942, 0.955, 15.368], [9.321, 4.138, 19.887], [4.303, 4.236, 22.043], [6.892, 2.488, 23.14], [5.419, 9.484, 21.752], [3.84, 5.884, 17.947], [3.833, 9.963, 17.651], [6.849, 7.838, 19.451], [6.801, 0.775, 19.666], [9.913, 7.406, 16.025], [6.926, 7.597, 15.721], [0.488, 7.733, 23.568], [5.191, 4.272, 18.054], [5.743, 0.736, 23.566], [9.555, 7.731, 22.04], [5.736, 4.236, 23.572], [7.903, 9.538, 19.338], [4.309, 0.738, 22.04], [2.928, 7.733, 23.511], [6.887, 5.985, 23.144], [5.424, 2.488, 21.751], [7.875, 2.511, 19.435], [5.416, 5.988, 21.757], [2.882, 9.511, 19.49], [2.897, 9.483, 21.555], [2.624, 6.075, 19.428], [10.365, 7.592, 17.991], [9.349, 0.803, 19.852], [1.64, 9.48, 23.136], [9.291, 2.449, 17.802], [8.149, 9.483, 21.556], [2.735, 2.502, 19.442], [0.486, 4.232, 23.57], [9.56, 0.732, 22.038], [6.89, 9.485, 23.138], [4.093, 0.719, 19.935], [1.529, 4.275, 19.748], [1.636, 5.98, 23.14], [9.348, 7.61, 19.816], [8.29, 2.711, 16.001], [2.588, 5.893, 15.751], [3.337, 0.227, 15.072], [8.609, 9.233, 14.123], [5.252, 7.782, 17.546], [7.501, 1.106, 12.774], [5.694, 9.928, 14.12], [8.067, 6.093, 16.107], [5.541, 3.838, 14.676], [9.082, 5.746, 14.062], [7.16, 9.261, 11.205], [5.408, 0.896, 18.21], [6.712, 2.54, 17.613], [9.775, 7.689, 14.041], [4.427, 4.353, 16.1], [5.353, 1.921, 14.342], [10.268, 1.273, 9.962], [6.598, 5.776, 17.739], [1.272, 2.531, 17.943]]}, "structure_after_r2SCAN": {"cell_angstrom": [10.5, 10.5, 29.0], "elements": "O Si O O Si O O O O O O O Si Si O O Si Si O O Si O O O O O O Si Si O Si Si O Si Si Si O Si O O O Si Si O O O O O Si Si O O Si Si O O O O O O Si O O O O Si O O O O Si O O O O Hf O O Hf O O O O O O O Hf O O O O O O Hf O O O O Hf O O O Hf Hf O O Hf Hf O O O O O O O O Hf O Hf O Hf Hf O Hf O Hf O Hf O Hf Hf O Hf O O Hf O Hf Hf O O Hf O Hf Sr O O Sr Sr O Sc Sc O O Sc O Sc O O Sr O O", "tags": "111010100010011100000100100111111011000101011111000100100001010010110010122222112211112221212122112212111122211111121222122221212111212122211211111111111111111111", "positions_angstrom": [[3.175, 6.169, 12.366], [2.944, 9.647, 16.002], [0.494, 4.054, 12.624], [10.174, 3.996, 5.427], [4.684, 0.536, 13.869], [6.128, 1.006, 5.904], [5.854, 1.464, 10.549], [4.032, 7.667, 8.528], [0.287, 7.834, 7.742], [8.171, 8.088, 8.092], [4.019, 0.882, 12.381], [9.475, 1.37, 5.818], [5.433, 10.312, 6.799], [3.482, 3.821, 9.717], [9.743, 8.732, 10.088], [7.381, 4.214, 15.285], [9.619, 8.668, 8.492], [2.504, 10.096, 7.06], [2.319, 4.42, 5.805], [2.261, 8.677, 6.258], [0.765, 8.012, 6.198], [6.778, 6.885, 10.06], [1.303, 0.606, 6.688], [10.314, 9.224, 5.587], [8.574, 7.36, 11.879], [5.412, 8.695, 6.481], [7.575, 3.194, 5.728], [1.944, 7.102, 11.804], [4.344, 0.97, 10.813], [4.447, 4.959, 10.375], [6.989, 7.604, 11.474], [9.827, 4.097, 13.83], [10.117, 4.02, 10.037], [4.936, 7.294, 7.224], [4.665, 5.672, 11.864], [0.75, 4.56, 11.113], [6.409, 2.52, 8.031], [6.594, 1.3, 9.092], [6.242, 6.45, 7.671], [2.057, 3.889, 10.474], [8.523, 5.543, 8.65], [8.904, 9.147, 11.614], [10.264, 0.127, 6.472], [8.087, 1.302, 9.605], [0.882, 6.148, 10.998], [1.48, 10.039, 16.589], [5.623, 7.007, 12.135], [9.599, 10.604, 11.672], [9.132, 2.937, 6.135], [0.816, 5.0, 6.059], [6.099, 10.469, 8.282], [2.545, 8.087, 10.674], [6.217, 2.586, 6.406], [9.75, 4.507, 8.524], [3.186, 8.127, 15.61], [9.269, 3.171, 7.739], [0.504, 5.069, 7.657], [4.152, 6.164, 6.347], [0.719, 6.55, 5.494], [4.316, 9.924, 10.298], [3.755, 4.588, 6.578], [5.216, 4.487, 12.725], [2.544, 9.824, 8.652], [3.454, 4.271, 8.142], [1.185, 7.747, 13.031], [7.463, 6.754, 8.664], [3.619, 2.157, 9.905], [8.772, 2.937, 13.511], [3.888, 0.28, 6.658], [4.923, 3.544, 6.079], [3.42, 8.801, 9.557], [9.679, 10.195, 7.934], [1.677, 0.542, 19.233], [3.021, 2.436, 21.171], [0.296, 2.428, 21.366], [4.426, 7.678, 21.661], [3.054, 0.68, 23.122], [8.305, 0.68, 23.123], [0.243, 4.124, 17.876], [9.565, 9.461, 17.635], [0.289, 5.925, 21.37], [8.299, 4.179, 23.137], [1.269, 5.848, 17.374], [4.143, 4.19, 19.51], [6.817, 9.8, 17.012], [4.243, 2.409, 17.651], [9.672, 4.175, 21.662], [3.05, 4.177, 23.132], [0.615, 0.673, 23.181], [9.255, 5.779, 17.56], [3.013, 5.922, 21.174], [10.248, 3.757, 15.398], [8.263, 5.923, 21.176], [7.863, 5.94, 19.079], [8.272, 2.439, 21.176], [0.296, 9.423, 21.362], [6.834, 4.111, 19.282], [4.07, 7.729, 19.538], [1.763, 2.428, 22.754], [8.302, 7.676, 23.127], [1.662, 7.945, 18.731], [5.861, 7.683, 23.191], [7.4, 9.469, 15.05], [0.284, 0.68, 17.855], [8.309, 0.758, 15.039], [9.438, 4.082, 19.474], [4.426, 4.179, 21.661], [7.014, 2.431, 22.758], [5.542, 9.427, 21.37], [3.951, 5.84, 17.592], [3.964, 9.875, 17.322], [6.98, 7.78, 19.04], [6.918, 0.692, 19.264], [9.872, 7.5, 15.711], [7.095, 7.522, 15.236], [0.611, 7.676, 23.186], [5.278, 4.228, 17.726], [5.865, 0.679, 23.184], [9.677, 7.674, 21.658], [5.858, 4.179, 23.19], [8.027, 9.474, 18.995], [4.431, 0.681, 21.658], [3.05, 7.676, 23.129], [7.009, 5.928, 22.762], [5.547, 2.432, 21.369], [7.994, 2.444, 19.085], [5.539, 5.931, 21.375], [2.991, 9.446, 19.14], [3.02, 9.426, 21.173], [2.72, 6.041, 19.052], [10.466, 7.554, 17.655], [9.466, 0.743, 19.503], [1.762, 9.423, 22.754], [9.405, 2.342, 17.48], [8.272, 9.426, 21.174], [2.844, 2.438, 19.062], [0.608, 4.175, 23.188], [9.682, 0.675, 21.656], [7.012, 9.428, 22.756], [4.215, 0.66, 19.55], [1.65, 4.228, 19.295], [1.758, 5.923, 22.758], [9.46, 7.559, 19.456], [8.39, 2.544, 15.721], [2.702, 5.864, 15.349], [3.452, 0.214, 14.856], [8.741, 9.161, 13.427], [5.368, 7.72, 17.14], [7.605, 1.215, 12.419], [5.815, 9.856, 13.889], [8.143, 5.993, 15.802], [5.668, 3.754, 14.435], [9.268, 5.603, 13.877], [7.221, 9.228, 11.285], [5.514, 0.818, 17.82], [6.837, 2.439, 17.222], [9.85, 7.511, 13.765], [4.511, 4.341, 15.761], [5.592, 1.814, 14.215], [10.329, 1.255, 9.87], [6.704, 5.722, 17.36], [1.391, 2.437, 17.561]]}, "run_times": ["melt and quench of 2 cells with the learned potential PET-MAD, 64 runs (162 atoms): 1,805 to 4,701 s each on 4 vCPUs (AMD EPYC, Intel Xeon).", "r²SCAN relaxation, 128 runs (162 atoms): 118 to 1,779 s each on 16 vCPUs (AMD EPYC, Intel Xeon).", "HSE06 single point, 4 runs (162 atoms): 430 to 992 s each on 16 vCPUs (AMD EPYC, Intel Xeon)."]}